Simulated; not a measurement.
{"series": "CHC(C)C* → CCC* + CH*, on the clean faces of conductors", "what_changes": "the face", "about": "These values are gathered from the members' own records, and the series may have further members that aren't given here. A pair of members is compared in the methods that have both. The methods disagree on it if two put it in opposite orders, each by more than any stated margin, and it's otherwise too close to tell if one is within that margin. Signs are counted likewise. A percentage is null where the mean size is within the margin. Agreement between methods doesn't show that they're right.", "quantities": [{"quantity": "the reaction's energy, in eV", "methods_and_checks": ["Plane-wave PAW DFT. rev-vdW-DF2 made the structures and vibrations, from starts that learned potentials proposed, and r²SCAN+rVV10, optB88-vdW and RPBE are single points on those structures. optB88-vdW is close kin to rev-vdW-DF2, so their agreement shows little, and RPBE has no dispersion, so it binds large fragments too weakly. A star marks what is adsorbed. Each fragment is alone in its cell on a clean face, where a film that grows is crowded and rough. Energies are electronic, with no zero-point energy unless they say so. Against 9 binding energies of H, O and small molecules on Ru, Rh and Ir, derived from measurements, the mean absolute error was 0.33 eV (29% of the mean size) in rev-vdW-DF2, 0.49 (43%) in r²SCAN+rVV10, 0.33 (29%) in optB88-vdW and 0.29 (25%) in RPBE. In rev-vdW-DF2, all of them were too strong. RPBE's error is mostly that of NH₃ and two alkanes, which it binds too weakly or not at all. In rev-vdW-DF2, 7 differences between them of over 0.2 eV (0.61 on average) were 25% off, and 100% had the right sign. So rev-vdW-DF2 missed our pass mark (0.2 eV and 25%, with differences under 50% off and 85% right in sign). Trends between faces are barely tested. No measured case had a halogen, a precursor or a large ligand, or was on Mo or a compound."], "members": [{"member": "Ni(111)", "rev-vdW-DF2": -0.46, "r²SCAN+rVV10": -0.54, "optB88-vdW": -0.49, "RPBE": -0.44}, {"member": "Ru(10-15)", "rev-vdW-DF2": -0.85, "r²SCAN+rVV10": -0.93, "optB88-vdW": -0.82, "RPBE": -0.79}], "agreement": {"margin": 0.05, "all methods but RPBE": {"on_each_member's_sign": {"agree": 2, "disagree": 0}, "on_each_pair's_order": {"agree": 1, "disagree": 0}}, "all methods": {"on_each_member's_sign": {"agree": 2, "disagree": 0}, "on_each_pair's_order": {"agree": 1, "disagree": 0}}, "r²SCAN+rVV10 against rev-vdW-DF2": {"on_each_member's_sign": {"agree": 2, "disagree": 0}, "on_each_pair's_order": {"agree": 1, "disagree": 0}, "mean_difference": -0.08, "mean_absolute_difference_as_percent_of_the_mean_size": 12.2, "mean_absolute_difference_in_changes_between_members_as_percent_of_their_mean_size": 0.0}, "optB88-vdW against rev-vdW-DF2": {"on_each_member's_sign": {"agree": 2, "disagree": 0}, "on_each_pair's_order": {"agree": 1, "disagree": 0}, "mean_difference": 0.0, "mean_absolute_difference_as_percent_of_the_mean_size": 4.6, "mean_absolute_difference_in_changes_between_members_as_percent_of_their_mean_size": 15.4}, "RPBE against rev-vdW-DF2": {"on_each_member's_sign": {"agree": 2, "disagree": 0}, "on_each_pair's_order": {"agree": 1, "disagree": 0}, "mean_difference": 0.04, "mean_absolute_difference_as_percent_of_the_mean_size": 6.1, "mean_absolute_difference_in_changes_between_members_as_percent_of_their_mean_size": 10.3}}}, {"quantity": "the barrier, as the rise from the reactants to the highest of them, the top and the products, in eV", "methods_and_checks": ["Plane-wave PAW DFT. rev-vdW-DF2 made the structures and vibrations, from starts that learned potentials proposed, and r²SCAN+rVV10, optB88-vdW and RPBE are single points on those structures. optB88-vdW is close kin to rev-vdW-DF2, so their agreement shows little, and RPBE has no dispersion, so it binds large fragments too weakly. A star marks what is adsorbed. Each fragment is alone in its cell on a clean face, where a film that grows is crowded and rough. Energies are electronic, with no zero-point energy unless they say so. Against 15 barriers of small molecules on Ru, Rh, Ir and NiAl, derived from measurements (three are those of functionals that match molecular beams, one of them RPBE), the mean absolute error was 0.41 eV (46% of the mean size) in rev-vdW-DF2, 0.50 (55%) in r²SCAN+rVV10, 0.35 (39%) in optB88-vdW and 0.16 (18%) in RPBE. On average rev-vdW-DF2 put the 7 from the gas 0.56 eV (77%) too low, the 5 splittings on the surface 0.29 eV (31%) too low and the 3 recombinations 0.28 eV (22%) too high. In rev-vdW-DF2, 29 differences between them of over 0.2 eV (0.87 on average) were 58% off, and 86% had the right sign. So rev-vdW-DF2 missed our pass mark (0.2 eV and 25%, with differences under 50% off and 85% right in sign). RPBE met it. Trends between faces are barely tested. No measured case had a halogen, a precursor or a large ligand, or was on Mo or a silicide."], "members": [{"member": "Ni(111)", "rev-vdW-DF2": 0.53, "r²SCAN+rVV10": 0.35, "optB88-vdW": 0.57, "RPBE": 0.59}, {"member": "Ru(10-15)", "rev-vdW-DF2": 0.62, "r²SCAN+rVV10": 0.63, "optB88-vdW": 0.61, "RPBE": 0.62}], "agreement": {"margin": 0.05, "all methods but RPBE": {"on_each_member's_sign": {"agree": 2, "disagree": 0}, "on_each_pair's_order": {"agree": 0, "disagree": 0, "too_close_to_tell": 1}}, "all methods": {"on_each_member's_sign": {"agree": 2, "disagree": 0}, "on_each_pair's_order": {"agree": 0, "disagree": 0, "too_close_to_tell": 1}}, "r²SCAN+rVV10 against rev-vdW-DF2": {"on_each_member's_sign": {"agree": 2, "disagree": 0}, "on_each_pair's_order": {"agree": 1, "disagree": 0}, "mean_difference": -0.085, "mean_absolute_difference_as_percent_of_the_mean_size": 16.5, "mean_absolute_difference_in_changes_between_members_as_percent_of_their_mean_size": 211.1}, "optB88-vdW against rev-vdW-DF2": {"on_each_member's_sign": {"agree": 2, "disagree": 0}, "on_each_pair's_order": {"agree": 0, "disagree": 0, "too_close_to_tell": 1}, "mean_difference": 0.015, "mean_absolute_difference_as_percent_of_the_mean_size": 4.3, "mean_absolute_difference_in_changes_between_members_as_percent_of_their_mean_size": 55.6}, "RPBE against rev-vdW-DF2": {"on_each_member's_sign": {"agree": 2, "disagree": 0}, "on_each_pair's_order": {"agree": 0, "disagree": 0, "too_close_to_tell": 1}, "mean_difference": 0.03, "mean_absolute_difference_as_percent_of_the_mean_size": 5.2, "mean_absolute_difference_in_changes_between_members_as_percent_of_their_mean_size": 66.7}}}]}